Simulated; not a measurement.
{"step": "SiH3SiH2SiH2* → SiH2SiH2* + SiH3*", "face": "tetragonal MoSi₂(112)", "about": "Part of a network of reactions for the thermal atomic layer deposition of MoSi2 on itself. The slab was cut from the crystal at rev-vdW-DF2's lattice (a = 3.215, c = 7.867 Å), and is 8.3 Å thick, with its lowest 57% of atoms held and Si outermost. In rev-vdW-DF2 it had the lowest surface energy of 19 endings of 9 low-index faces that aren't polar, each in its smallest cell, at chemical potentials midway between those of the film's equilibria with its two neighbouring solids. In rev-vdW-DF2's tests of this slab with Cl, CO and an adatom, a finer k-mesh than the energies' moved an energy of adsorption by up to 0.02 eV (1.8%), a wider cell (where the site was the same) by 0.03 eV (2.3%), and more held layers by 0.09 eV (7.4%), where the percentages are of those energies' mean size. Its outer atoms shift off their symmetric places, in patterns that lie within 0.02 eV a cell of one another. The film is taken to be this form of the crystal, though it may grow in another, or be amorphous.", "method": "Plane-wave PAW DFT in our DFT code. rev-vdW-DF2 made the structures and vibrations, from starts that learned potentials proposed, and r²SCAN+rVV10, optB88-vdW and RPBE are single points on those structures. optB88-vdW is close kin to rev-vdW-DF2, so their agreement shows little, and RPBE has no dispersion, so it binds large fragments too weakly. A star marks what is adsorbed. Each fragment is alone in its cell on a clean face, where a film that grows is crowded and rough. Energies are electronic, with no zero-point energy unless they say so. The slab is Mo24Si60, with its lowest 48 atoms held, in a cell of 1.24 nm² by 25 Å, with a dipole correction. Its k-mesh is 2×2 shifted for structures and 3×3 for energies, which are extrapolated from a Gaussian smearing of 0.2 eV. Each energy had a search for lower electronic states. rev-vdW-DF2's also tested for a magnet, and the other methods have spin only where it found one. Wavenumbers are with the slab held still, so by the reduced mass the stretch of a bond to one of its atoms is too low, by up to about half where that atom is much the lighter. Reactants and products are each at their lowest found, and apart, from runs that aren't among those timed here. Atoms count as bonded within 1.22 times the sum of their covalent radii plus 0.1 Å, and hollows of different stacking aren't told apart.", "search": "The learned potential PET-MAD began 18 scans and 40 guesses with the bonds half made, and refined the lowest, which it also tried at 24 other places. Another learned potential climbed from 32 copies of the lowest tops. DFT tried 2 of the lowest paths, and a lower one may exist. Moves between sites and conformers are taken to be faster than the step. One calculator jumped between all these structures, which is the likely cause of any warning on its trajectory's energy.", "known_errors": ["Against 15 barriers of small molecules on Ru, Rh, Ir and NiAl, derived from measurements (three are those of functionals that match molecular beams, one of them RPBE), the mean absolute error was 0.41 eV (46% of the mean size) in rev-vdW-DF2, 0.50 (55%) in r²SCAN+rVV10, 0.35 (39%) in optB88-vdW and 0.16 (18%) in RPBE. On average rev-vdW-DF2 put the 7 from the gas 0.56 eV (77%) too low, the 5 splittings on the surface 0.29 eV (31%) too low and the 3 recombinations 0.28 eV (22%) too high. In rev-vdW-DF2, 29 differences between them of over 0.2 eV (0.87 on average) were 58% off, and 86% had the right sign. So rev-vdW-DF2 missed our pass mark (0.2 eV and 25%, with differences under 50% off and 85% right in sign). RPBE met it. Trends between faces are barely tested. No measured case had a halogen, a precursor or a large ligand, or was on Mo or a silicide.", "A random 162 steps were searched again on PET-MAD alone, about three times as hard and from another seed. In rev-vdW-DF2 its top was over 0.1 eV lower (about 14% of a typical barrier) in 24, and that much higher in 11. Only 10 of the lower ones were converged saddles that lead to the products, and those were at most 0.5 eV lower.", "As a test of the program alone, VASP made r²SCAN+rVV10 single points on the same structures for 1099 steps of smaller fragments without spin. Its barriers differed from our DFT code's by a mean 0.004 eV (0.6% of their mean size), and by at most 0.03."], "outcome": "The top is a saddle that was converged on DFT's forces, with a negative curvature along its mode. DFT relaxations from its two sides gave the structures before and after it. Those could stop at 0.05 eV/Å, so either may be a shelf and no true minimum.", "top_above_the_reactants_eV": {"rev-vdW-DF2": 0.79, "r²SCAN+rVV10": 0.85, "optB88-vdW": 0.89, "RPBE": 0.93, "range": "0.14 eV, 16% of their mean size (0.10 eV without RPBE)"}, "reaction_energy_eV": {"rev-vdW-DF2": -0.82, "r²SCAN+rVV10": -0.91, "optB88-vdW": -0.8, "RPBE": -0.9, "range": "0.11 eV, 13% of their mean size (0.11 eV without RPBE)", "signs": "agree"}, "rates": {"about": "By transition-state theory, at kT/h over the highest in free energy of the top and the two sides, with no tunnelling, diffusion or count of equivalent paths. Where two fragments meet, a constant is per site, and is to be multiplied by both coverages. The adsorbate's atoms vibrate harmonically on a rigid slab, with imaginary modes and those under 50 cm⁻¹ raised to that, which understates the entropy of what is loosely bound.", "°C": [200, 300, 400], "forward": {"rev-vdW-DF2_zero_point_change_to_the_top_eV": -0.03, "rev-vdW-DF2_prefactor_over_the_top_at_300_°C_per_s": "9.3e+11", "log10_rate_constant_per_s": {"rev-vdW-DF2": [3.9, 5.3, 6.3], "r²SCAN+rVV10": [3.2, 4.8, 5.9], "optB88-vdW": [2.8, 4.4, 5.5], "RPBE": [2.4, 4.1, 5.2], "range": [1.5, 1.2, 1.1], "range_without_RPBE": [1.1, 0.9, 0.8]}}, "backward": {"rev-vdW-DF2_zero_point_change_to_the_top_eV": -0.02, "rev-vdW-DF2_prefactor_over_the_top_at_300_°C_per_s": "1.1e+12", "log10_rate_constant_per_s": {"rev-vdW-DF2": [-4.9, -2.0, 0.1], "r²SCAN+rVV10": [-6.5, -3.2, -1.0], "optB88-vdW": [-5.9, -2.7, -0.5], "RPBE": [-7.2, -3.9, -1.5], "range": [2.3, 1.9, 1.6], "range_without_RPBE": [1.6, 1.2, 1.1]}}}, "in_rev-vdW-DF2": {"apart": {"SiH3SiH2SiH2*": "Si to 1 Si", "SiH2SiH2*": "Si to 1 Si (×2)", "SiH3*": "Si to 1 Si"}, "along_the_path": {"before": {"eV_against_the_top_on_the_structures_mesh": -0.72, "parting_Si4–Si7_Å": 2.35, "bonded": "Si to 1 Si"}, "top": {"eV_against_the_top_on_the_structures_mesh": 0.0, "parting_Si4–Si7_Å": 2.6, "bonded": "Si to 1 Si (×3)"}, "after": {"eV_against_the_top_on_the_structures_mesh": -1.09, "parting_Si4–Si7_Å": 3.63, "bonded": "Si to 1 Si (×2); Si to 1 Mo and 2 Si"}}, "at_the_top": {"bonds_to_the_slab_Å": {"Si1–Si(s)": [2.35], "Si4–Si(s)": [2.9], "Si7–Si(s)": [2.6]}, "own_bonds_Å": {"Si1–H2": 1.5, "Si1–H3": 1.5, "Si1–Si4": 2.37, "Si4–H5": 1.51, "Si4–H6": 1.5, "Si4–Si7": 2.6, "Si7–H8": 1.49, "Si7–H9": 1.5, "Si7–H10": 1.5}, "bader_charge_e": 0.04, "bader_charges_e": {"Si1": 1.38, "Si4": 1.18, "Si7": 1.9}, "work_function_eV": {"clean": 4.58, "with_it": 4.5}, "largest_move_of_a_slab_atom_Å": 0.37, "wavenumbers_cm-1": "168i 55 65 78 102 144 237 239 277 337 402 424 471 482 531 576 602 678 822 862 865 902 921 2044 2056 2074 2079 2090 2103 2148", "structure_Å": "Si1 0.00 0.00 2.27; H2 -0.25 -0.85 3.49; H3 -0.91 1.19 2.34; Si4 2.18 0.89 2.47; H5 2.44 1.19 3.93; H6 3.28 -0.06 2.10; Si7 2.48 3.48 2.41; H8 3.77 3.48 3.16; H9 2.34 4.79 1.69; H10 1.31 3.42 3.36; Si(s) -0.31 -0.88 0.11; Si(s) 2.72 2.40 0.05"}}, "run_times": ["a search for a fragment's poses with the learned potential PET-MAD (94 atoms): 526 s on 16 vCPUs (AMD EPYC).", "a search for a step's saddles with the learned potential PET-MAD (94 atoms): 1,697 s on 16 vCPUs (AMD EPYC).", "rev-vdW-DF2 search for a saddle and its ends in our DFT code, with the learned potential PET-MAD choosing the steps, 2 runs (94 atoms): 401 to 784 s each on 16 vCPUs (AMD EPYC).", "rev-vdW-DF2 relaxation of a slab in our DFT code (84 atoms): 23 s on 16 vCPUs (AMD EPYC).", "rev-vdW-DF2 single point on a slab in our DFT code, with a search for lower electronic states, 3 runs (84 to 94 atoms): 16 to 314 s each on 16 vCPUs (AMD EPYC).", "r²SCAN+rVV10 single point on a slab in our DFT code, with a search for lower electronic states, 2 runs (84 to 94 atoms): 92 to 140 s each on 16 vCPUs (AMD EPYC).", "optB88-vdW single point on a slab in our DFT code, with a search for lower electronic states, 2 runs (84 to 94 atoms): 29 to 47 s each on 16 vCPUs (AMD EPYC).", "RPBE single point on a slab in our DFT code, with a search for lower electronic states, 2 runs (84 to 94 atoms): 41 to 44 s each on 16 vCPUs (AMD EPYC).", "searches for saddles and their ends with a learned potential, and not DFT (94 atoms): 19 s on one shared H100.", "rev-vdW-DF2 force constants of an adsorbate by finite differences in our DFT code, 2 runs (94 atoms): 347 to 437 s each on 16 vCPUs (AMD EPYC)."]}